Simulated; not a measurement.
{"formula": "Si2CN4", "space_group": "Aea2", "property": "a dopant's or impurity's charge states, levels and formation energy", "of": {"defect": "interstitial Cl"}, "series": ["Guests between the atoms in Si2CN4 (Aea2)", "Cl between the atoms in different crystals"], "results": {"r²SCAN": {"method": {"name": "r²SCAN supercell at one k-point, searched from several starting structures in PBEsol, corrected for its size, and set against HSE06's band edges, with the energies of the states that are stable or nearly so from a larger supercell of 168 atoms", "program": "VASP 6.6.1 for the supercells and the alignment of the band edges, and our DFT code for the host's permittivities, gap in HSE06 and competing phases, with our own scripts for the search, the relaxations and the size correction", "known_error": "As it's run here, against 10 measured levels of interstitials (all in Si or Ge), this method was 0.08 eV off on average, or 7% of the gap (18% at worst), where guessing mid-gap is 27% off. Any that it didn't find in the gap (2) count as at its edge. That passed our mark. The tests of the method as it's run here weren't blind: the calculation, and our rules for which values count, were refined after results on those cases had been seen, though nothing was fitted to them. Formation energies were checked only for 8 interstitial 3d metals in Si, and were 0.43 eV (16%) from measured ones on average, and mostly too low.", "formation_energies": "They are VASP's, all raised by 0.02 eV, which is our DFT code's difference from it on single points at a charge of −1, each with its own elements. That is because VASP's PAW files here are lighter."}, "values": {"host_band_gap_in_HSE06_eV": 5.77, "stable_charges": null, "transition_levels": [{"charges": "+1/0", "above_valence_band_eV": 1.01, "below_conduction_band_eV": 4.76}, {"charges": "0/-1", "above_valence_band_eV": 1.88, "below_conduction_band_eV": 3.89}, {"charges": "-1/-3", "above_valence_band_eV": null, "below_conduction_band_eV": null}], "formation_energy_with_fermi_level_at_valence_band_top_eV": {"+1": 1.87, "0": 2.88, "-1": 4.76, "-2": 11.01, "-3": null}, "formation_energy_with_fermi_level_in_mid_gap_eV": 1.87, "growth_for_these_energies": {"favours_the_defect": "most", "chemical_potentials_from_elements_at_0_K_eV": {"Cl": -1.2}, "in_equilibrium_with": ["Cl₂ gas at 1000 K and 1 bar"]}, "unpaired_electrons": {"+1": 0, "0": 1, "-1": 0, "-3": 0}, "capture_of_a_carrier": {"charge_before": 0, "captures": "electron", "zero_phonon_line_eV": 3.89, "relaxation_energy_eV": 1.1, "mean_phonon_energy_meV": null, "huang_rhys_factor": null, "classical_barrier_to_nonradiative_capture_eV": null, "emission_peak_if_radiative_eV": 2.8, "emission_width_at_300_K_eV": null}}, "bader_charges": {"method": "Bader's partition of r²SCAN's density in our DFT code, on VASP's structures and spins, in units of e. They are usually much smaller than formal charges.", "by_the_cell's_charge": {"+1": {"guest": 0.05, "nearest_neighbours": [{"element": "N", "count": 1, "mean_charge": -1.7, "in_the_perfect_crystal": -2.41}]}, "0": {"guest": -0.33, "nearest_neighbours": [{"element": "C", "count": 3, "mean_charge": 1.93, "in_the_perfect_crystal": 1.94}, {"element": "N", "count": 3, "mean_charge": -1.91, "in_the_perfect_crystal": -2.01}]}, "−1": {"guest": -0.44, "nearest_neighbours": [{"element": "C", "count": 1, "mean_charge": 1.62, "in_the_perfect_crystal": 1.94}]}, "−3": {"guest": -0.42, "nearest_neighbours": [{"element": "C", "count": 1, "mean_charge": 1.58, "in_the_perfect_crystal": 1.94}]}}}, "second_code": {"method": "Our DFT code repeated the stable states in r²SCAN as single points on VASP's structures and spins, with its own PAW files and its own energies of the elements. It then searched each for a lower electronic state, with the spin free and the atoms held. The structures, the band edges, any change in a larger supercell and any hydrogen-like estimate are taken from the first calculation, so those aren't checked.", "levels_above_valence_band": {"(+1/0)": {"VASP_eV": 1.01, "dft_eV": 1.03, "difference_as_percent_of_the_gap": 0.3}, "(0/−1)": {"VASP_eV": 1.88, "dft_eV": 1.87, "difference_as_percent_of_the_gap": -0.1}}, "formation_energy_from_the_elements_in_mid_gap": {"VASP_eV": 0.66, "dft_eV": 0.67, "difference_as_percent": 2.6}, "search_by_charge": {"+1": "It found no state more than 0.05 eV lower.", "0": "It found no state more than 0.05 eV lower.", "−1": "It found no state more than 0.05 eV lower.", "−3": "It found no state more than 0.05 eV lower."}}, "g0w0": {"method": "Our DFT code ran G₀W₀ from r²SCAN, without spin–orbit coupling, on the host's own cell, with a k-mesh of 3×3×3, and on the defect's closed shells, with the supercell's 84 sites and one k-point. A closed shell's quasiparticle gives the level with the atoms held, and our own code corrects that for the cell's size, taking its charge as a point. VASP's energy of the relaxation that follows is added where an electron leaves, and subtracted where one arrives. A level that takes several electrons at once is the mean of its steps. These levels weren't converged in the cell's size or checked against measurements, and a d or f level can depend strongly on the functional from which G₀W₀ starts.", "host's_gap_eV": 7.07, "levels": {"(+1/0)": {"r²SCAN's_level_as_percent_of_HSE06's_gap": 18, "G₀W₀'s_level_above_its_valence_band_eV": 1.61, "as_percent_of_its_gap": 23, "steps": [{"from_charge": 1, "to_charge": 0, "G₀W₀'s_level_with_the_atoms_held_eV": 4.55, "r²SCAN's_relaxation_energy_in_the_first_supercell_eV": 2.91, "change_in_a_larger_supercell_eV": -0.03}]}, "(0/−1)": {"r²SCAN's_level_as_percent_of_HSE06's_gap": 33, "doubt": "Our DFT code warned of this quasiparticle, or it mixes several of r²SCAN's orbitals.", "G₀W₀'s_level_above_its_valence_band_eV": 2.28, "as_percent_of_its_gap": 32, "steps": [{"from_charge": -1, "to_charge": 0, "G₀W₀'s_level_with_the_atoms_held_eV": 1.37, "r²SCAN's_relaxation_energy_in_the_first_supercell_eV": 0.89, "change_in_a_larger_supercell_eV": 0.02}]}}}}, "HSE06": {"method": {"name": "HSE06 supercell at one k-point, with the atoms relaxed from where r²SCAN left them after a search in PBEsol, and corrected for its size, with r²SCAN's changes of energy in a larger supercell of 168 atoms", "program": "Our DFT code, after the semilocal runs in VASP 6.6.1, with our own scripts for the search, the relaxations and the size correction", "known_error": "As it's run here, against 9 measured levels of interstitials (all in Si or Ge), this method was 0.13 eV off on average, or 12% of the gap (28% at worst), where guessing mid-gap is 26% off. Any that it didn't find in the gap (2) count as at its edge. That missed our pass mark, since it lacked over a fifth of the levels. It gave no value for 1 more. The tests of the method as it's run here weren't blind: the calculation, and our rules for which values count, were refined after results on those cases had been seen, though nothing was fitted to them."}, "values": {"host_band_gap_eV": 5.78, "stable_charges": null, "transition_levels": [{"charges": "+1/0", "above_valence_band_eV": 1.19, "below_conduction_band_eV": 4.59}, {"charges": "0/-1", "above_valence_band_eV": 1.77, "below_conduction_band_eV": 4.02}, {"charges": "-1/-3", "above_valence_band_eV": null, "below_conduction_band_eV": null}], "capture_of_a_carrier": {"charge_before": 0, "captures": "electron", "zero_phonon_line_eV": 4.02, "relaxation_energy_eV": 1.23, "mean_phonon_energy_meV": null, "huang_rhys_factor": null, "classical_barrier_to_nonradiative_capture_eV": null, "emission_peak_if_radiative_eV": 2.78, "emission_width_at_300_K_eV": null}}}, "DD-RSH-CAM": {"method": {"name": "DD-RSH-CAM supercell at one k-point, with the atoms relaxed from where r²SCAN left them after a search in PBEsol, and corrected for its size, with r²SCAN's changes of energy in a larger supercell of 168 atoms", "program": "Our DFT code, after the semilocal runs in VASP 6.6.1, with our own scripts for the search, the relaxations and the size correction", "known_error": "As it's run here, against 9 measured levels of interstitials (all in Si or Ge), this method was 0.23 eV off on average, or 20% of the gap (54% at worst), and mostly too high, where guessing mid-gap is 26% off. Any that it didn't find in the gap (2) count as at its edge. That missed our pass mark, since it lacked over a fifth of the levels. It gave no value for 1 more. The tests of the method as it's run here weren't blind: the calculation, and our rules for which values count, were refined after results on those cases had been seen, though nothing was fitted to them."}, "values": {"host_band_gap_eV": 7.46, "stable_charges": null, "transition_levels": [{"charges": "+1/0", "above_valence_band_eV": 2.08, "below_conduction_band_eV": 5.38}, {"charges": "0/-1", "above_valence_band_eV": 2.69, "below_conduction_band_eV": 4.76}, {"charges": "-1/-3", "above_valence_band_eV": null, "below_conduction_band_eV": null}], "capture_of_a_carrier": {"charge_before": 0, "captures": "electron", "zero_phonon_line_eV": 4.76, "relaxation_energy_eV": 1.24, "mean_phonon_energy_meV": null, "huang_rhys_factor": null, "classical_barrier_to_nonradiative_capture_eV": null, "emission_peak_if_radiative_eV": 3.52, "emission_width_at_300_K_eV": null}}}}, "agreement": "This defect has no settled list of stable charges in r²SCAN, HSE06 or DD-RSH-CAM, so the functionals aren't compared on those, or on whether it has donor or acceptor levels. Of the levels that can be compared, (+1/0) differs most: r²SCAN, HSE06 and DD-RSH-CAM put it 18%, 21% and 28% of the way up their gaps, and differ by 10% of the gap. Levels that aren't settled in r²SCAN, HSE06 and DD-RSH-CAM are left out of this comparison, and may differ more. These results aren't independent: the hybrids start from r²SCAN's structures and spins, or from each other's, and try no other charge, and r²SCAN takes HSE06's band edges.", "formation_energy_from_the_elements_in_mid_gap": {"about": "The guest comes from its element at 0 K, and any atom that it replaces returns to its own, so no compound limits their chemical potentials. The Fermi level is in the middle of HSE06's gap, and each method has its own lowest charge there. The elements have r²SCAN's structures and magnetic orders in each method, but for weak moments and moves worth under 0.05 eV, and any change that r²SCAN found in a larger supercell is added in each. Unless it's noted otherwise, the r²SCAN and rev-vdW-DF2 values are VASP's, shifted by our DFT code's difference from it on single points in r²SCAN. The HSE06 value comes from the same code and supercells as its levels, with no dispersion forces. The rev-vdW-DF2 value comes from single points in VASP on r²SCAN's structures and spins, at each charge within 0.5 eV of the lowest in r²SCAN. HSE06's and rev-vdW-DF2's formation energies haven't been checked against measurements.", "r²SCAN": {"program": "VASP, shifted towards our DFT code", "charge": -1, "energy_eV": 0.67}, "HSE06": {"program": "our DFT code", "charge": -1, "energy_eV": 0.97, "by_charge_with_fermi_level_at_valence_band_top_eV": {"+1": 0.9, "0": 2.1, "−1": 3.86}}, "rev-vdW-DF2": {"program": "VASP, shifted towards our DFT code", "charge": -1, "energy_eV": 0.29}, "agreement": {"on_the_sign": "they agree", "spread_eV": 0.68, "spread_as_percent_of_the_mean_size": 106}}, "explaining_quantities": {"about": "These are for the first supercell, and the charges that came out stable, except those whose energy is only an estimate. Each functional relaxes from the last one's structure, and stops once it's predicted to gain under 8 meV more (16 in r²SCAN, after its first step), so distances may be a few hundredths of an Å off its own minimum, or still the last one's. One k-point can split bonds that should be equal, by as much as 6% for a soft centre in a narrow gap, and so a splitting of that size doesn't show a real distortion. A guest's move off its site may be false too. Orbitals are Kohn–Sham ones at the supercell's one k-point, which misses the band edges, and count from that functional's own valence-band top with no correction for the cell's charge, so they aren't transition levels. The nearest atoms needn't all be bonded.", "host_band_edges_on_r²SCAN's_structure_with_the_mean_potentials_aligned": {"r²SCAN": {"valence_band_top_eV": 0.0, "conduction_band_bottom_eV": 4.94}, "HSE06": {"valence_band_top_eV": -0.61, "conduction_band_bottom_eV": 5.17}}, "host_static_permittivity_in_r²SCAN_principal_values": [5.0, 5.1, 8.9], "r²SCAN": {"moments_and_shares": "within VASP's atomic spheres", "by_charge": {"+1": {"is_settled": false, "nearest_atoms_Å": {"N": [1.78], "Si": [2.85, 2.86, 2.87]}, "largest_move_of_a_host_atom_Å": 0.54, "the_cell's_moment_μB": 0, "highest_filled_orbital": {"eV": -0.02, "percent_on_the_guest": 0}, "lowest_empty_orbital": {"eV": 2.68, "percent_on_the_guest": 51}}, "0": {"is_settled": false, "nearest_atoms_Å": {"N": [2.47, 2.96, 2.99, 3.08, 3.08, 3.09], "C": [2.77, 2.84, 2.85]}, "largest_move_of_a_host_atom_Å": 0.64, "the_cell's_moment_μB": 1, "moment_on_the_guest_μB": 0.48, "highest_filled_orbital": {"eV": 0.01, "percent_on_the_guest": 4}, "lowest_empty_orbital": {"eV": 1.35, "percent_on_the_guest": 62}}, "-1": {"is_settled": false, "nearest_atoms_Å": {"C": [1.94, 2.87], "N": [2.7, 2.7]}, "largest_move_of_a_host_atom_Å": 0.28, "the_cell's_moment_μB": 0, "highest_filled_orbital": {"eV": 0.68, "percent_on_the_guest": 19}, "lowest_empty_orbital": {"eV": 5.08, "percent_on_the_guest": 0}}, "-3": {"is_settled": false, "nearest_atoms_Å": {"C": [1.91, 2.9], "N": [2.68, 2.7]}, "largest_move_of_a_host_atom_Å": 1.04, "the_cell's_moment_μB": 0, "highest_filled_orbital": {"eV": 1.66, "percent_on_the_guest": 2}, "lowest_empty_orbital": {"eV": 4.57, "percent_on_the_guest": 0}}}}, "HSE06": {"moments_and_shares": "Hirshfeld's and Voronoi's, in our DFT code", "by_charge": {"+1": {"is_settled": false, "nearest_atoms_Å": {"N": [1.76], "Si": [2.82, 2.83, 2.84]}, "largest_move_of_a_host_atom_Å": 0.49, "the_cell's_moment_μB": 0, "highest_filled_orbital": {"eV": -0.03, "percent_on_the_guest": 0}, "lowest_empty_orbital": {"eV": 4.01, "percent_on_the_guest": 48}}, "0": {"is_settled": false, "nearest_atoms_Å": {"N": [2.42, 2.92, 2.95], "C": [2.8, 2.85, 2.87]}, "largest_move_of_a_host_atom_Å": 0.59, "the_cell's_moment_μB": 1, "moment_on_the_guest_μB": 0.57, "highest_filled_orbital": {"eV": 0.0, "percent_on_the_guest": 4}, "lowest_empty_orbital": {"eV": 2.38, "percent_on_the_guest": 56}}, "-1": {"is_settled": false, "nearest_atoms_Å": {"C": [1.92, 2.88], "N": [2.67, 2.67]}, "largest_move_of_a_host_atom_Å": 0.26, "the_cell's_moment_μB": 0, "highest_filled_orbital": {"eV": 0.7, "percent_on_the_guest": 1}, "lowest_empty_orbital": {"eV": 5.94, "percent_on_the_guest": 0}}, "-3": {"is_settled": false, "nearest_atoms_Å": {"C": [1.87, 2.92], "N": [2.64, 2.66]}, "largest_move_of_a_host_atom_Å": 1.04, "the_cell's_moment_μB": 0, "highest_filled_orbital": {"eV": 1.63, "percent_on_the_guest": 2}, "lowest_empty_orbital": {"eV": 5.55, "percent_on_the_guest": 0}}}}, "DD-RSH-CAM": {"moments_and_shares": "Hirshfeld's and Voronoi's, in our DFT code", "by_charge": {"+1": {"is_settled": false, "nearest_atoms_Å": {"N": [1.74], "Si": [2.78, 2.81, 2.82]}, "largest_move_of_a_host_atom_Å": 0.41, "the_cell's_moment_μB": 0, "highest_filled_orbital": {"eV": -0.06, "percent_on_the_guest": 0}, "lowest_empty_orbital": {"eV": 5.95, "percent_on_the_guest": 45}}, "0": {"is_settled": false, "nearest_atoms_Å": {"N": [2.4, 2.88, 2.91], "C": [2.81, 2.84, 2.86]}, "largest_move_of_a_host_atom_Å": 0.5, "the_cell's_moment_μB": 1, "moment_on_the_guest_μB": 0.59, "highest_filled_orbital": {"eV": 0.0, "percent_on_the_guest": 3}, "lowest_empty_orbital": {"eV": 4.15, "percent_on_the_guest": 56}}, "-1": {"is_settled": false, "nearest_atoms_Å": {"C": [1.89, 2.87], "N": [2.64, 2.64]}, "largest_move_of_a_host_atom_Å": 0.25, "the_cell's_moment_μB": 0, "highest_filled_orbital": {"eV": 0.77, "percent_on_the_guest": 1}, "lowest_empty_orbital": {"eV": 7.61, "percent_on_the_guest": 0}}, "-3": {"is_settled": false, "nearest_atoms_Å": {"C": [1.85, 2.91], "N": [2.62, 2.63]}, "largest_move_of_a_host_atom_Å": 1.03, "the_cell's_moment_μB": 0, "highest_filled_orbital": {"eV": 1.61, "percent_on_the_guest": 2}, "lowest_empty_orbital": {"eV": 7.22, "percent_on_the_guest": 0}}}}}, "structure": {"host": {"relaxed_in": "r²SCAN", "relaxed_by": "our DFT code", "cell": {"a": 5.467, "b": 13.926, "c": 4.85}, "sites": [["Si", "8b", 0.097, 0.2023, 0], ["C", "4a", 0, 0, 0.0491], ["N", "8b", 0.0282, 0.0856, 0.0553], ["N", "8b", 0.1257, 0.228, 0.6543]], "starting_structure": "a calculated one from the Materials Project"}, "defect_in_r²SCAN": {"supercell_vectors_Å": [[10.935, 0.0, 0.0], [5.467, -6.963, -7.274], [5.467, 6.963, -7.274]], "the_16_nearest_atoms_from_the_guest_by_charge_Å": {"+1, not settled": [["N", -0.73, 1.53, 0.53], ["Si", -2.45, 1.42, -0.26], ["Si", 0.46, 2.81, -0.25], ["Si", -0.62, 1.44, 2.4], ["N", -0.3, -0.14, 2.87], ["N", -0.2, -0.15, -2.92], ["C", -0.11, -1.32, 2.63], ["C", -0.12, -1.32, -2.65], ["N", -2.99, -0.12, 0.09], ["C", 2.72, -1.27, 0.02], ["N", 3.09, -0.12, 0.05], ["N", 0.59, 2.42, -1.91], ["N", 1.94, 2.46, 0.52], ["Si", -0.61, 1.49, -2.75], ["C", -2.93, -1.33, 0.01], ["N", 2.32, -2.41, 0.05]], "0, not settled": [["N", -0.89, 2.21, 0.66], ["C", -0.2, -0.86, -2.63], ["C", 2.72, -0.83, 0.1], ["C", -0.19, -0.82, 2.72], ["N", -0.3, 0.3, -2.93], ["N", -0.39, 0.36, 2.94], ["N", -0.1, -2.02, -2.32], ["N", 2.36, -1.98, 0.12], ["N", -3.06, 0.37, 0.17], ["Si", -2.45, 1.91, -0.14], ["C", -3.0, -0.84, 0.1], ["N", 3.11, 0.32, 0.14], ["Si", -0.71, 1.93, 2.39], ["Si", 0.34, 3.22, -0.14], ["N", 0.01, -2.0, 2.59], ["Si", -0.69, 1.93, -2.65]], "-1, not settled": [["C", 0.01, -0.01, 1.94], ["N", 0.23, 1.15, 2.43], ["N", -0.2, -1.18, 2.42], ["C", 0.02, -0.03, -2.87], ["C", -2.9, -0.07, -0.3], ["C", 2.91, 0.02, -0.29], ["N", 0.09, 1.17, -2.86], ["N", -0.06, -1.23, -2.85], ["N", 2.85, 1.23, -0.25], ["N", -2.84, -1.28, -0.25], ["N", 0.73, 3.12, 0.25], ["N", -3.03, 1.13, -0.29], ["N", -0.7, -3.16, 0.26], ["N", 3.01, -1.18, -0.27], ["Si", 0.54, 2.71, 1.95], ["Si", -0.52, -2.74, 1.95]], "-3, not settled": [["C", -0.1, -0.03, 1.91], ["N", -0.36, 1.12, 2.41], ["N", 0.09, -1.19, 2.42], ["C", -0.15, -0.07, -2.89], ["C", -2.99, -0.03, -0.32], ["N", -0.22, 1.13, -2.82], ["N", 2.86, -1.26, -0.05], ["N", -2.9, 1.17, -0.3], ["N", 0.61, -3.14, 0.23], ["N", -0.09, -1.27, -2.94], ["N", -0.83, 3.1, 0.24], ["N", 3.04, 1.06, -0.22], ["N", -3.11, -1.23, -0.32], ["Si", -0.65, 2.69, 1.93], ["Si", 0.41, -2.75, 1.92], ["C", 3.38, -0.1, 0.29]]}}}, "notes": {"on all the methods": ["Charges from +1 to −3 were calculated, in a supercell of 84 atoms whose images lie 10.9 Å apart. There, at one mean-value k-point, away from Γ, VASP relaxed 92 defect structures with PBEsol, and then, with r²SCAN, the best at each charge that the defect held. A relaxation stops, often at its first step in the second functional, once it is predicted to gain under 4 meV more in the first or 8 meV in the second (16 after its first step), and that gain is counted. One that runs out of steps may have up to 50 meV left. The size correction (after Kumagai and Oba) uses a static permittivity of 5.0 to 8.9 by axis. Of the structures in PBEsol, 48 began from random places, at charges of +1, 0, −1 and −3, and two of these came to no usable end. Where PBEsol left other forms near the best there, the lowest few were relaxed in r²SCAN too. Last, nine in PBEsol began from the best structure of a nearby charge. That stage, with its finds carried to nearby charges, lowered the first supercell's own state by 1.46 eV at −3. Since the first supercell's size can decide between close structures, two more of them, at a charge of −3, were relaxed in r²SCAN in a larger one too. No clearly lower state came of that.", "Only its likeliest places and some random ones were calculated, so a lower one may have been missed.", "A guest that takes a host atom's site, and leaves that atom between the others, can count as this defect too, but the search often misses such forms. The values aren't compared with those of the two as separate defects, which may cost less.", "Only the nearest neighbours are listed, so longer bonds may be left out.", "Every value leaves out spin–orbit coupling, which in r²SCAN hardly changes the host's gap.", "The host was relaxed with its symmetry kept. On a coarser k-mesh that both codes took, VASP's gap with the supercell's PAW files differs from our DFT code's in HSE06 by +0.001 eV (+0.0%), and in DD-RSH-CAM by +0.026 eV (+0.4%).", "DD-RSH-CAM's share of exact exchange comes from the electronic permittivity in r²SCAN, and wasn't made self-consistent. Fitted to the screening in the random-phase approximation on r²SCAN's bands, its inverse range is 1.31 Å⁻¹.", "The search can still miss a lower structure. In 91 settled defects of a random sample, twelve further random starting structures at each charge that they held lowered the least energy at some Fermi level by over 0.1 eV in 11, in r²SCAN's first supercell. The median of those falls was 0.4 eV (17% of the gap), and the largest 1.9 eV. Counting unstable charges too, 27 of 424 states fell by over 0.1 eV. This record's values include no such further random structures.", "To scale any error here, 0.1 eV is 1.7% of this crystal's gap in HSE06. The tests and other runs of ours that the methods' notes cite mostly used earlier builds of the programs."], "on r²SCAN": ["Aligned by the mean electrostatic potential, HSE06's valence-band top lies 0.61 eV below r²SCAN's, and its conduction-band bottom 0.23 eV above r²SCAN's, whose gap is 4.94 eV with the supercell's settings. Unless it is said below, a deep level stays put while those edges move, so its depth changes by that edge's shift.", "With r²SCAN, VASP also relaxed the states that are stable or nearly so in a larger supercell, of 168 atoms whose images lie 13.9 Å apart, and corrected them likewise. That changed their energies by +0.01 eV at +1, −0.03 eV at 0, −0.01 eV at −1, −0.08 eV at −2 and +0.30 eV at −3. The results include those changes, while the structures are the first cell's. Any other charge takes the change of the nearest one that was repeated. Counting from the valence-band top, the first cell alone gave (+1/0) at 1.05 eV; (0/−1) at 1.86 eV; (−1/−3) at 5.11 eV. Not all of that is settled. A still larger cell might move (−1/−3) by up to as much again, either way.", "At a charge of −1, it has 1 C at 1.94 Å. At a charge of 0, with one unpaired electron and 88% of the atoms' spin on one Cl and one N, it has 3 N at 2.47 to 2.99 Å and 3 C at 2.77 to 2.85 Å. At a charge of +1, it has 1 N at 1.78 Å. At a charge of −3, it has 1 C at 1.91 Å, and 2 C atoms have moved 1.0 Å off their sites.", "From its element at 0 K, whatever else that would form, it costs 1.20 eV less.", "At a charge of 0 the defect can capture an electron from the conduction-band bottom, which frees 3.89 eV. The atoms then move, by 6.7 amu^½ Å in mass-weighted distance, and give 1.10 eV to phonons, so the emission peaks at 2.80 eV. That relaxation includes its change of −0.14 eV from the first supercell to the larger one in r²SCAN. Of the first supercell's 1.24 eV, 0.30 eV is the correction for the cell's size, mostly for the ions' polarisation beyond it. The motion and its forces are only those within the cell. Any error in HSE06's gap passes into these energies. So this capture's relaxation probably includes a step from one well to another, which one pair of parabolas doesn't describe, and no phonon energy, Huang–Rhys factor, barrier or width is given. The electron is taken from its band's edge, though by this method it first traps itself in this crystal, by 1.38 eV, which would lower the zero-phonon line by as much. In our tests of an earlier version of this method in GaN, emission peaks were 0.15 to 0.9 eV too low, or 4 to 26% of its gap.", "At a charge of −3 the search's last stage found a form 0.4 eV lower in PBEsol. It isn't counted, since it moved atoms too far out for this cell, may have distorted the crystal as a whole, or didn't settle in r²SCAN, so such a state isn't ruled out, and the energy and levels at that charge may be off by as much. The search stops at a charge of −3, though the defect may have room for more electrons. So a level may be missing, and the formation energy too high where the Fermi level is high.", "At a charge of −3 a lower form was found that couldn't be counted, so its energy and levels aren't settled.", "These numbers aren't settled, and are only for information. The charges that came out stable are +1, 0, −1 and −3. With the Fermi level at the valence-band top, the formation energy came out at 15.28 eV at a charge of −3. Counted from the valence-band top, the runs put the level (−1/−3) at 5.26 eV.", "Cl₂ is taken as no richer than at 1000 K and 1 bar, and all else is at 0 K. With the Fermi level less than 1.01 eV below the conduction-band bottom its energy is below zero, so it would form until it had pushed the Fermi level back.", "The size correction reaches 1.6 eV in the first supercell, so the energy at a charge of −3 is less sure. HSE06 often makes so wide a gap too narrow, by a few tenths of an eV or, in the widest, by over 2 eV, so levels may lie further from one edge or both than is given, and one just inside the true gap may be missed. The edges' error also passes into the formation energies of charged states, and of those with a shallow or localised carrier.", "The chemical potentials rest on energies at 0 K in r²SCAN, by our DFT code, of the elements, the host and any competing phases, each relaxed within its symmetry and searched for lower magnetic states in small cells. Those phases were picked from lists of known and predicted crystals by earlier calculations and learned potentials' estimates, so one may have been missed. Unmeasured cells that seem to be only the host with a little of the guest weren't counted."], "on HSE06": ["Our DFT code then relaxed the perfect cell and five of the defect's structures in HSE06, on the same lattice. The perfect cell's atoms moved by up to 0.01 Å, which gained 0.07 eV, and the defect's structures were given the same moves beforehand. The valence-band top and the gap of 5.78 eV are HSE06's by our DFT code for the crystal's own cell, whose atoms were relaxed likewise, but on a k-mesh and with its symmetry kept. That widened the gap by 0.01 eV.", "The study in r²SCAN has these doubts. At a charge of −3 a lower form was found that couldn't be counted, so its energy and levels aren't settled. The hybrid started only from its structures, so a level beside a charge of −3 isn't settled here either.", "At each structure's end our DFT code searched for a lower electronic state, with the net spin free. The atoms were held in that search, so it can miss a state that is lower only once they have moved. For the states that count it found none more than 0.03 eV lower.", "With r²SCAN, VASP also relaxed the states that are stable or nearly so in a larger supercell, of 168 atoms whose images lie 13.9 Å apart, and corrected them likewise. That changed their energies by +0.01 eV at +1, −0.03 eV at 0, −0.01 eV at −1, −0.08 eV at −2 and +0.30 eV at −3. HSE06 wasn't run in that cell, and its energies at those charges are given the same changes. A still larger cell might move a level by up to as much again, either way. Any other charge takes the change of the nearest one that was repeated.", "As the Fermi level rises through the gap, the defect's charge seems to go from +1 to 0, then −1, then −3. (+1/0) lies 1.19 eV above the valence-band top and 4.59 eV below the conduction-band bottom. (0/−1) lies 1.77 eV above the valence-band top and 4.02 eV below the conduction-band bottom. (−1/−3) isn't settled, and came out 5.35 eV above the valence-band top and 0.44 eV below the conduction-band bottom. It takes more than one electron at once (negative U), and there the charge −2 lies 1.06 eV higher.", "Counting from the valence-band top, the study from r²SCAN's energies, in HSE06's gap of 5.77 eV on r²SCAN's structure, has (+1/0) at 1.01 eV; (0/−1) at 1.88 eV; (−1/−3) at 5.26 eV. Not all of that study's levels are settled.", "At a charge of −1, it has 1 C at 1.92 Å. At a charge of 0, with one unpaired electron and 87% of the atoms' spin on one Cl and one N, it has 2 N at 2.42 to 2.92 Å and 3 C at 2.80 to 2.87 Å. At a charge of +1, it has 1 N at 1.76 Å. At a charge of −3, it has 1 C at 1.87 Å, and 2 C atoms have moved 1.0 Å off their sites.", "The defect's own relaxation in HSE06 gained 0.04 eV at +1, 0.04 eV at 0, 0.03 eV at −1, 0.03 eV at −2 and 0.01 eV at −3.", "At a charge of 0 the defect can capture an electron from the conduction-band bottom, which frees 4.02 eV. The atoms then move, by 7.0 amu^½ Å in mass-weighted distance, and give 1.23 eV to phonons, so the emission peaks at 2.78 eV. That relaxation includes its change of −0.14 eV from the first supercell to the larger one in r²SCAN. Of the first supercell's 1.37 eV, 0.29 eV is the correction for the cell's size, mostly for the ions' polarisation beyond it. The motion and its forces are only those within the cell. Any error in HSE06's gap passes into these energies. So this capture's relaxation probably includes a step from one well to another, which one pair of parabolas doesn't describe, and no phonon energy, Huang–Rhys factor, barrier or width is given. This hybrid's light, as it's calculated here, wasn't checked against measurement.", "At a charge of −3 the search's last stage found a form 0.4 eV lower in PBEsol. It isn't counted, since it moved atoms too far out for this cell, may have distorted the crystal as a whole, or didn't settle in r²SCAN, so such a state isn't ruled out, and the energy and levels at that charge may be off by as much. The search stops at a charge of −3, though the defect may have room for more electrons. So a level may be missing where the Fermi level is high.", "HSE06 often makes so wide a gap too narrow, by a few tenths of an eV or, in the widest, by over 2 eV, so levels may lie further from one edge or both than is given, and one just inside the true gap may be missed.", "The search can miss holes that are trapped on separate anions, and the hybrid was given a further start for them only where its notes say so, on one choice of atoms. So a state with several holes may lie lower than any here, by some tenths of an eV or more, which would move or add levels on the valence band's side."], "on DD-RSH-CAM": ["Our DFT code then relaxed the perfect cell and five of the defect's structures in DD-RSH-CAM, on the same lattice. The perfect cell's atoms moved by up to 0.05 Å, which gained 0.36 eV, and the defect's structures were given the same moves beforehand. The valence-band top and the gap of 7.46 eV are DD-RSH-CAM's by our DFT code for the crystal's own cell, whose atoms were relaxed likewise, but on a k-mesh and with its symmetry kept. That widened the gap by 0.04 eV. DD-RSH-CAM's share of exact exchange falls from 100% at short range to 30% at long range, which is the inverse of the crystal's electronic permittivity, and is half way between at 0.4 Å.", "The study in r²SCAN has these doubts. At a charge of −3 a lower form was found that couldn't be counted, so its energy and levels aren't settled. The hybrid started only from its structures, so a level beside a charge of −3 isn't settled here either.", "At each structure's end our DFT code searched for a lower electronic state, with the net spin free. The atoms were held in that search, so it can miss a state that is lower only once they have moved. For the states that count it found none more than 0.03 eV lower.", "With r²SCAN, VASP also relaxed the states that are stable or nearly so in a larger supercell, of 168 atoms whose images lie 13.9 Å apart, and corrected them likewise. That changed their energies by +0.01 eV at +1, −0.03 eV at 0, −0.01 eV at −1, −0.08 eV at −2 and +0.30 eV at −3. DD-RSH-CAM wasn't run in that cell, and its energies at those charges are given the same changes. A still larger cell might move a level by up to as much again, either way. Any other charge takes the change of the nearest one that was repeated.", "As the Fermi level rises through the gap, the defect's charge seems to go from +1 to 0, then −1, then −3. (+1/0) lies 2.08 eV above the valence-band top and 5.38 eV below the conduction-band bottom. (0/−1) lies 2.69 eV above the valence-band top and 4.76 eV below the conduction-band bottom. (−1/−3) isn't settled, and came out 6.48 eV above the valence-band top and 0.98 eV below the conduction-band bottom. It takes more than one electron at once (negative U), and there the charge −2 lies 1.11 eV higher.", "Counting from the valence-band top, the study from r²SCAN's energies, in HSE06's gap of 5.8 eV, has (+1/0) at 1.01 eV; (0/−1) at 1.88 eV; (−1/−3) at 5.26 eV. That puts (+1/0) 4.76 eV, (0/−1) 3.89 eV and (−1/−3) 0.51 eV below HSE06's conduction-band bottom. Not all of that study's levels are settled.", "At a charge of −1, it has 1 C at 1.89 Å. At a charge of 0, with one unpaired electron and 89% of the atoms' spin on one Cl and one N, it has 3 N at 2.40 to 2.91 Å and 3 C at 2.81 to 2.86 Å. At a charge of +1, it has 1 N at 1.74 Å. At a charge of −3, it has 1 C at 1.85 Å, and 2 C atoms have moved 1.0 Å off their sites.", "The defect's own relaxation in DD-RSH-CAM gained 0.19 eV at +1, 0.15 eV at 0, 0.05 eV at −1, 0.23 eV at −2 and 0.07 eV at −3.", "At a charge of 0 the defect can capture an electron from the conduction-band bottom, which frees 4.76 eV. The atoms then move, by 7.0 amu^½ Å in mass-weighted distance, and give 1.24 eV to phonons, so the emission peaks at 3.52 eV. That relaxation includes its change of −0.14 eV from the first supercell to the larger one in r²SCAN. Of the first supercell's 1.38 eV, 0.30 eV is the correction for the cell's size, mostly for the ions' polarisation beyond it. The motion and its forces are only those within the cell. Any error in DD-RSH-CAM's gap passes into these energies. So this capture's relaxation probably includes a step from one well to another, which one pair of parabolas doesn't describe, and no phonon energy, Huang–Rhys factor, barrier or width is given. This hybrid's light, as it's calculated here, wasn't checked against measurement.", "At a charge of −3 the search's last stage found a form 0.4 eV lower in PBEsol. It isn't counted, since it moved atoms too far out for this cell, may have distorted the crystal as a whole, or didn't settle in r²SCAN, so such a state isn't ruled out, and the energy and levels at that charge may be off by as much. The search stops at a charge of −3, though the defect may have room for more electrons. So a level may be missing where the Fermi level is high.", "The search can miss holes that are trapped on separate anions, and the hybrid was given a further start for them only where its notes say so, on one choice of atoms. So a state with several holes may lie lower than any here, by some tenths of an eV or more, which would move or add levels on the valence band's side."]}, "run_times": ["HSE06 single point, with a search for lower states, in our DFT code, 2 runs (84 to 85 atoms): 108 to 262 s each on 8 vCPUs (AMD EPYC).", "HSE06 relaxation, with a search for lower states, in our DFT code, 7 runs (84 to 85 atoms): 236 to 836 s each on 8 vCPUs (AMD EPYC, Intel Xeon).", "HSE06 band edges of the host in our DFT code (14 atoms): 15 s on 16 vCPUs (AMD EPYC).", "HSE06 relaxation of the host's own cell in our DFT code (14 atoms): 46 s on 8 vCPUs (Intel Xeon).", "HSE06 band edges of the host in our DFT code (14 atoms): 40 s on 8 vCPUs (AMD EPYC).", "DD-RSH-CAM single point, with a search for lower states, in our DFT code, 2 runs (84 to 85 atoms): 152 to 283 s each on 8 vCPUs (AMD EPYC).", "DD-RSH-CAM relaxation, with a search for lower states, in our DFT code, 8 runs (84 to 85 atoms): 423 to 6,055 s each on 8 vCPUs (AMD EPYC, Intel Xeon).", "DD-RSH-CAM band edges of the host in our DFT code (14 atoms): 22 s on 16 vCPUs (AMD EPYC).", "DD-RSH-CAM relaxation of the host's own cell in our DFT code (14 atoms): 86 s on 8 vCPUs (AMD EPYC).", "DD-RSH-CAM band edges of the host in our DFT code (14 atoms): 120 s on 8 vCPUs (Intel Xeon).", "HSE06 single point of a reference in our DFT code (2 atoms): 6 s on 8 vCPUs (AMD EPYC).", "r²SCAN single point, with a search for lower states, in our DFT code, 5 runs (84 to 85 atoms): 35 to 191 s each on 8 vCPUs (AMD EPYC, Intel Xeon).", "r²SCAN single point of a reference in our DFT code (2 atoms): 5 s on 8 vCPUs (AMD EPYC).", "G₀W₀ of the host in our DFT code (14 atoms): 20 s on 16 vCPUs (Intel Xeon).", "G₀W₀ of a doped supercell in our DFT code, 2 runs (85 atoms): 184 to 190 s each on 16 vCPUs (Intel Xeon)."]}